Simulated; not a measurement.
{"formula": "CsAuCl3", "space_group": "I4/mmm", "property": "relaxed structure and ground state", "method": {"name": "r²SCAN+rVV10", "program": "dft", "spin_orbit_shift_from": {"band gap": "r²SCAN+rVV10+SOC", "formation energy": "r²SCAN+rVV10+SOC"}, "in_general": "The crystal is relaxed with density functional theory in a plane-wave PAW code, using r²SCAN+rVV10, with spin. That is r²SCAN, a meta-GGA functional, with the nonlocal rVV10 term for dispersion forces. DFT starts from a learned potential's guess (PET-MAD or PET-OMat) where that lies near the starting structure, and from the starting structure too where the guess goes far. A few collinear magnetic orders are tried wherever a moment survives, and the relaxation keeps the starting symmetry unless such an order lowers it. All this is at 0 K, for perfectly ordered crystals, without zero-point energy, spin–orbit coupling or a Hubbard U."}, "values": {"volume_Å3_per_atom": 29.1, "density_g_per_cm3": 4.98, "formation_energy_eV_per_atom": -1.32, "cohesive_energy_eV_per_atom": 3.03, "band_gap_eV": 0.55, "least_direct_gap_eV": 0.6, "formation_energy_with_spin_orbit_eV_per_atom": -1.32, "band_gap_with_spin_orbit_eV": 0.53, "magnetic_order": "none"}, "structure": {"cell": {"a": 7.342, "c": 10.799}, "sites": [["Cs", "4d", 0, 0.5, 0.25], ["Au", "2a", 0, 0, 0], ["Au", "2b", 0, 0, 0.5], ["Cl", "4e", 0, 0, 0.2143], ["Cl", "8h", 0.2744, 0.2744, 0]], "relaxed_in": "r²SCAN+rVV10", "starting_structure": "a measured one from the Crystallography Open Database", "before_relaxation": {"space_group": "I4/mmm", "cell": {"a": 7.49, "c": 10.87}, "sites": [["Cs", "4d", 0, 0.5, 0.25], ["Au", "2a", 0, 0, 0], ["Au", "2b", 0, 0, 0.5], ["Cl", "4e", 0, 0, 0.212], ["Cl", "8h", 0.272, 0.272, 0]]}}, "measured": ["Measured at an unlisted temperature: a = 7.490 Å and c = 10.870 Å (Elliott and Pauling, Journal of the American Chemical Society, 1938; COD 1010201). Cells that old were often given in kX units, and so may be 0.2% too short. The relaxed volume is 4.5% smaller. In the measured cell, the relaxed fractional coordinates put every atom within 0.03 Å of its measured place."], "notes_on_the_results": {"notes": ["Relaxed CsAuCl₃: space group I4/mmm, 10 atoms in the primitive cell, 29.10 Å³ per atom, 4.98 g/cm³", "Neighbours: Cs has 12 Cl (4 at 3.69 and 8 at 3.75 Å) [CsCl₁₂ cuboctahedron]. Au1 has 6 Cl (2 at 2.31 and 4 at 2.85 Å, the nearest two 180° apart). Au2 has 6 Cl (4 at 2.34 and 2 at 3.09 Å) [AuCl₄ square]. Cl1 has 2 Au at 2.31 and 3.09 Å (180° apart) and 4 Cs at 3.69 Å. Cl2 has 2 Au at 2.34 and 2.85 Å (180° apart) and 4 Cs at 3.75 Å.", "Formation energy: −1.320 eV per atom, from bcc Cs (space group Im-3m), fcc Au (space group Fm-3m) and Cl₂ molecules.", "Magnetism: no moments survive from a start with parallel spins.", "Band gap (r²SCAN+rVV10): 0.55 eV, indirect, from a point near k = (0.4, 0, 0) to a point near k = (0.5, 0, 0). At their nearest, the two edges' k-points lie 0.09 Å⁻¹ apart. The least direct gap is 0.60 eV, at a point near k = (0.47, 0, 0). Here k is in the reciprocal axes of the conventional cell.", "Band gap in r²SCAN+rVV10, with spin–orbit coupling: 0.53 eV, against 0.55 eV without it. With it the least direct gap is 0.57 eV.", "In r²SCAN+rVV10 the coupling hardly changes the formation energy."]}, "run_times": {"this_calculation": ["r²SCAN+rVV10 single point, 3 runs (10 atoms): from 8 s (3×3×3 k-mesh, spin-polarised) to 11 s (75 k-points) on 4 vCPUs (Intel Xeon), summing to 28 s.", "r²SCAN+rVV10 relaxation (10 atoms, 3×3×3 k-mesh, 6 steps): 16 s on 4 vCPUs (Intel Xeon).", "r²SCAN+rVV10 single point with band energies (10 atoms, 75 k-points, bands at 62 k-points): 7 s on 16 vCPUs (Intel Xeon).", "r²SCAN+rVV10 single point with band energies (10 atoms, 75 k-points, bands at 24 k-points): 13 s on 4 vCPUs (Intel Xeon).", "r²SCAN+rVV10+SOC single point with band energies (10 atoms, 75 k-points, bands at 11 k-points): 9 s on 16 vCPUs (AMD EPYC).", "Together these used 8.1 vCPU-minutes."]}}